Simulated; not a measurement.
{"material": "amorphous Y₀.₈Al₀.₂O₁.₅ on Si", "family": "amorphous insulators on silicon, germanium and other cubic channels", "design": {"channel": "Si", "host": "Y", "guest": "Al", "share": 0.2, "nitrogen": 0}, "what": "one periodic stack of amorphous Y₀.₈Al₀.₂O₁.₅ and Si(001), with two interfaces", "formula": "Al9Y37O85Si88", "method": "A stack is periodic, with two abrupt interfaces on Si(001), and has no native oxide, interlayer, hydrogen or fixed charge. The insulator has just enough extra anions to take the electrons of the faces' cut bonds. The insulator was melted and quenched between the faces by the learned potential PET-MAD, with every mass set to 25 u, under restraints that keep the channel whole, its back bonds free of anions, the anions apart and the film unpolarised. Then r²SCAN relaxed it for up to about eight steps at one k-point, with the channel's inner planes held, and lined up the two sides by the potentials at their atoms. The insulator's edges are medians over 6 cells of the glass alone, which PET-MAD quenched and r²SCAN relaxed. They are from PBE0 with 1/ε∞ of exact exchange, in one snapshot of PET-MAD's zero-point and 300 K vibrations. The channel's edges are HSE06's at r²SCAN's lattice, with the valence edge raised as spin–orbit coupling raises r²SCAN's. The code is our DFT code, but for the channel's lattice and spin–orbit shift and the glass's ε∞, which are VASP's.", "check_against_measurements": {"summary": "This method failed its check, against internal photoemission from one group on 12 channels and photoemission from seven groups on silicon. Between channels, a change in the insulator's conduction edge over the channel's valence edge was 0.68 eV off (root mean square), where 0.5 was allowed and predicting no change gives 0.70. A change of insulator was 0.69 eV off for electrons, against 0.64, and 0.87 for holes, against 0.92. Without silica, both were about twice as far off as predicting no change. Against internal photoemission, the conduction edges of insulators other than silica lay 0.5 eV too low on silicon, on average, and 0.5 eV too high on germanium. Barriers for holes were 0.7 eV too high on average, and Al₂O₃'s and HfO₂'s on silicon 0.9 to 2.3 eV too high. Nine of the alloy channels weren't compared, SiGe among them. The channel's gap, which the barrier for electrons subtracts, is unchecked, as are the density, the permittivity and the bonds.", "properties": {}}, "caveats": ["The potential feels no long-range field, and it sets where the ions near the interface end up, and so the interface's dipole. Melting eight pairs again in r²SCAN moved their mean barriers by up to 0.7 eV, and the standard errors leave that out.", "A stack has a gap if r²SCAN gives it over 0.3 eV at its one k-point. The others are averaged in, and the mean is unsound if they are the majority.", "By our own rule, a cell is partly crystallised if its cations' strongest Bragg peak is over half a perfect crystal's. Glassy ones have 0.15 to 0.4 of it, and some lie between.", "The hybrid's gaps of these glasses can miss those of real films by about 2 eV either way. Silica's is 9.9 eV against a measured 8.9 (Afanas'ev and Stesmans, 2000)."], "against_photoemission": "This very pair wasn't compared. In the check's Y₂O₃ on Si, the insulator's conduction edge over the channel's valence edge is 0.13 eV below the median of 2 series of measurements (whose values span 0.4 eV), and the barrier for holes is 0.14 eV below the median of 2 series of measurements (whose values span 0.8 eV). This design may miss by another amount.", "this_stack": {"electron_barrier_ev": 1.84, "hole_barrier_ev": 3.139, "r2scan_gap_at_one_k_point_ev": 1.166}, "mean_of_all_stacks": {"electron_barrier_ev": 2.044, "hole_barrier_ev": 2.935, "percent_with_a_gap": 80.0}, "partly_crystallised": false, "strongest_bragg_peak_of_the_cations": 0.312, "mean_atom_of_the_channel_faces": {"bonds_to_insulator_anions": 2.0, "bonds_to_insulator_cations": 0.0, "bonds_along_the_face": 0.0, "share_with_under_four_bonds": 0.0}, "largest_force_left_ev_angstrom": 0.059, "quench_ps": 14.4, "structure_from_learned_potential": {"lattice_angstrom": [[10.88, 0.0, 0.0], [0.0, 10.88, 0.0], [0.0, 0.0, 31.603]], "sites_fractional": [["Si", 0.9808, 0.9706, 0.4328], ["Si", 0.2778, 0.2641, 0.4349], ["Si", 0.0254, 0.5219, 0.4334], ["Si", 0.2263, 0.7331, 0.4324], ["Si", 0.5199, 0.0236, 0.439], ["Si", 0.7332, 0.2246, 0.4281], ["Si", 0.4832, 0.4752, 0.4294], ["Si", 0.7722, 0.7683, 0.4276], ["Si", 0.1288, 0.3714, 0.392], ["Si", 0.3798, 0.1229, 0.3902], ["Si", 0.1195, 0.8675, 0.3868], ["Si", 0.3737, 0.6254, 0.3904], ["Si", 0.6229, 0.3677, 0.3858], ["Si", 0.878, 0.1164, 0.3884], ["Si", 0.6214, 0.8793, 0.3909], ["Si", 0.881, 0.6229, 0.3873], ["Si", 0.0012, 0.2496, 0.3468], ["Si", 0.2498, 0.9985, 0.3464], ["Si", 0.9989, 0.7479, 0.3425], ["Si", 0.2496, 0.4989, 0.3461], ["Si", 0.497, 0.2455, 0.3435], ["Si", 0.7476, 0.9985, 0.3449], ["Si", 0.4993, 0.7507, 0.3467], ["Si", 0.7503, 0.4985, 0.345], ["Si", 0.125, 0.125, 0.3012], ["Si", 0.375, 0.375, 0.3012], ["Si", 0.125, 0.625, 0.3012], ["Si", 0.375, 0.875, 0.3012], ["Si", 0.625, 0.125, 0.3012], ["Si", 0.875, 0.375, 0.3012], ["Si", 0.625, 0.625, 0.3012], ["Si", 0.875, 0.875, 0.3012], ["Si", 0.0, 0.0, 0.2582], ["Si", 0.25, 0.25, 0.2582], ["Si", 0.0, 0.5, 0.2582], ["Si", 0.25, 0.75, 0.2582], ["Si", 0.5, 0.0, 0.2582], ["Si", 0.75, 0.25, 0.2582], ["Si", 0.5, 0.5, 0.2582], ["Si", 0.75, 0.75, 0.2582], ["Si", 0.125, 0.375, 0.2152], ["Si", 0.375, 0.125, 0.2152], ["Si", 0.125, 0.875, 0.2152], ["Si", 0.375, 0.625, 0.2152], ["Si", 0.625, 0.375, 0.2152], ["Si", 0.875, 0.125, 0.2152], ["Si", 0.625, 0.875, 0.2152], ["Si", 0.875, 0.625, 0.2152], ["Si", 0.0, 0.25, 0.1721], ["Si", 0.25, 0.0, 0.1721], ["Si", 0.0, 0.75, 0.1721], ["Si", 0.25, 0.5, 0.1721], ["Si", 0.5, 0.25, 0.1721], ["Si", 0.75, 0.0, 0.1721], ["Si", 0.5, 0.75, 0.1721], ["Si", 0.75, 0.5, 0.1721], ["Si", 0.125, 0.125, 0.1291], ["Si", 0.375, 0.375, 0.1291], ["Si", 0.125, 0.625, 0.1291], ["Si", 0.375, 0.875, 0.1291], ["Si", 0.625, 0.125, 0.1291], ["Si", 0.875, 0.375, 0.1291], ["Si", 0.625, 0.625, 0.1291], ["Si", 0.875, 0.875, 0.1291], ["Si", 0.9958, 0.0064, 0.0834], ["Si", 0.246, 0.2536, 0.0843], ["Si", 0.0043, 0.498, 0.0869], ["Si", 0.2501, 0.7556, 0.0844], ["Si", 0.4962, 0.0042, 0.087], ["Si", 0.7433, 0.2575, 0.0858], ["Si", 0.4977, 0.5051, 0.0838], ["Si", 0.7467, 0.7555, 0.0857], ["Si", 0.1279, 0.3833, 0.0386], ["Si", 0.3709, 0.1256, 0.043], ["Si", 0.1303, 0.8886, 0.0404], ["Si", 0.3841, 0.6404, 0.0392], ["Si", 0.6215, 0.3818, 0.0398], ["Si", 0.869, 0.1415, 0.0411], ["Si", 0.6249, 0.8898, 0.0429], ["Si", 0.8824, 0.6299, 0.0475], ["Si", 0.9709, 0.2865, 0.9964], ["Si", 0.269, 0.9955, 0.9932], ["Si", 0.0234, 0.7359, 0.0045], ["Si", 0.2419, 0.5344, 0.9972], ["Si", 0.5044, 0.2349, 0.9994], ["Si", 0.7217, 0.0377, 0.999], ["Si", 0.4875, 0.7959, 0.9957], ["Si", 0.772, 0.5006, 0.0031], ["O", 0.0619, 0.099, 0.6387], ["O", 0.5937, 0.4064, 0.7465], ["Al", 0.2874, 0.2687, 0.8307], ["Y", 0.7964, 0.5995, 0.7981], ["O", 0.5109, 0.7854, 0.5601], ["O", 0.0217, 0.6285, 0.5768], ["Y", 0.2533, 0.9938, 0.631], ["O", 0.1471, 0.1559, 0.7285], ["O", 0.7823, 0.9805, 0.9566], ["O", 0.1499, 0.7827, 0.8802], ["O", 0.1017, 0.4343, 0.8982], ["O", 0.151, 0.3425, 0.6724], ["Al", 0.7244, 0.9398, 0.6101], ["Y", 0.2216, 0.282, 0.9262], ["O", 0.5729, 0.2267, 0.8316], ["O", 0.2652, 0.161, 0.8713], ["O", 0.8111, 0.2371, 0.5896], ["O", 0.2504, 0.5662, 0.6394], ["Y", 0.7572, 0.4938, 0.4886], ["O", 0.4304, 0.2721, 0.9561], ["Y", 0.5296, 0.1956, 0.8989], ["Y", 0.6896, 0.4154, 0.6026], ["O", 0.5189, 0.1901, 0.5426], ["O", 0.6194, 0.9189, 0.7949], ["Y", 0.7767, 0.3235, 0.7231], ["O", 0.2103, 0.5358, 0.7399], ["Y", 0.053, 0.5054, 0.6372], ["O", 0.7195, 0.6987, 0.4692], ["O", 0.3409, 0.5862, 0.8163], ["O", 0.6611, 0.1375, 0.7317], ["Y", 0.7721, 0.2327, 0.8297], ["O", 0.8864, 0.9137, 0.8773], ["Y", 0.2282, 0.6983, 0.6943], ["Y", 0.5254, 0.1554, 0.6734], ["O", 0.0476, 0.0146, 0.4749], ["O", 0.6959, 0.9824, 0.555], ["O", 0.8391, 0.5365, 0.6271], ["O", 0.4076, 0.3581, 0.6879], ["O", 0.6345, 0.1233, 0.4505], ["Y", 0.393, 0.6458, 0.5923], ["O", 0.7252, 0.5805, 0.9631], ["O", 0.2918, 0.4994, 0.9503], ["Y", 0.276, 0.9558, 0.8705], ["O", 0.3817, 0.2667, 0.7846], ["O", 0.4278, 0.0269, 0.7149], ["O", 0.8925, 0.282, 0.7755], ["O", 0.1666, 0.7666, 0.7707], ["Al", 0.0717, 0.2053, 0.6823], ["Y", 0.2516, 0.3418, 0.7359], ["O", 0.356, 0.3733, 0.8663], ["O", 0.8683, 0.3949, 0.9812], ["O", 0.8376, 0.7965, 0.8001], ["O", 0.9654, 0.7705, 0.9591], ["O", 0.9681, 0.4857, 0.4796], ["O", 0.3163, 0.5345, 0.5383], ["O", 0.6649, 0.38, 0.5356], ["O", 0.8171, 0.0452, 0.8107], ["O", 0.4726, 0.0079, 0.8978], ["Al", 0.1978, 0.614, 0.7885], ["O", 0.7896, 0.7902, 0.6002], ["O", 0.5777, 0.5986, 0.6759], ["O", 0.6118, 0.1349, 0.9827], ["O", 0.6633, 0.8354, 0.8744], ["Y", 0.4618, 0.3858, 0.5253], ["O", 0.0565, 0.5938, 0.8182], ["O", 0.46, 0.9875, 0.4843], ["O", 0.153, 0.3036, 0.802], ["O", 0.7668, 0.6021, 0.5474], ["Y", 0.5068, 0.0936, 0.7811], ["Y", 0.3064, 0.3578, 0.6246], ["Y", 0.6819, 0.783, 0.5322], ["O", 0.9161, 0.2546, 0.674], ["O", 0.8702, 0.8718, 0.446], ["Y", 0.3846, 0.5648, 0.8886], ["O", 0.3694, 0.8838, 0.9836], ["Y", 0.4721, 0.7673, 0.8019], ["O", 0.8061, 0.4331, 0.8389], ["O", 0.2478, 0.201, 0.4794], ["O", 0.1708, 0.8968, 0.686], ["O", 0.9641, 0.2043, 0.8569], ["O", 0.1252, 0.6304, 0.986], ["O", 0.7875, 0.2892, 0.4704], ["O", 0.4824, 0.4516, 0.5946], ["O", 0.3913, 0.7754, 0.7344], ["O", 0.5661, 0.4887, 0.8823], ["O", 0.3672, 0.1562, 0.6284], ["Y", 0.5136, 0.4342, 0.8101], ["O", 0.2274, 0.0593, 0.9499], ["Y", 0.1218, 0.5132, 0.5329], ["Y", 0.2388, 0.9994, 0.4954], ["O", 0.5526, 0.5047, 0.4738], ["Y", 0.4795, 0.0029, 0.5629], ["Al", 0.8666, 0.6509, 0.5873], ["O", 0.3729, 0.9602, 0.8065], ["Y", 0.9021, 0.0985, 0.9104], ["O", 0.838, 0.0165, 0.6374], ["Al", 0.8998, 0.1613, 0.6278], ["Y", 0.0173, 0.1281, 0.7873], ["Y", 0.7475, 0.4597, 0.9051], ["Al", 0.5438, 0.4466, 0.695], ["O", 0.6434, 0.3392, 0.6652], ["O", 0.7359, 0.2318, 0.9017], ["O", 0.1351, 0.6184, 0.4492], ["O", 0.8246, 0.5258, 0.7346], ["Y", 0.9748, 0.8985, 0.6752], ["O", 0.7282, 0.8326, 0.6958], ["O", 0.5594, 0.7833, 0.9499], ["Y", 0.2445, 0.9476, 0.7518], ["O", 0.5788, 0.9825, 0.6323], ["O", 0.1302, 0.3921, 0.5857], ["Y", 0.7142, 0.1841, 0.5292], ["Y", 0.0154, 0.4005, 0.8382], ["Al", 0.5244, 0.8574, 0.9003], ["Y", 0.7852, 0.7802, 0.9278], ["O", 0.1304, 0.9839, 0.8147], ["O", 0.2627, 0.8132, 0.4723], ["Y", 0.7854, 0.6447, 0.6843], ["O", 0.2788, 0.979, 0.5624], ["O", 0.3808, 0.373, 0.4486], ["Y", 0.0299, 0.8138, 0.8255], ["O", 0.0227, 0.2216, 0.9537], ["O", 0.3621, 0.8036, 0.6404], ["O", 0.6035, 0.6172, 0.8004], ["O", 0.8713, 0.6253, 0.8914], ["O", 0.9559, 0.9884, 0.7343], ["Al", 0.7613, 0.9037, 0.8356], ["Y", 0.0618, 0.6323, 0.9121], ["Y", 0.7635, 0.9641, 0.7474], ["O", 0.0002, 0.6937, 0.6733], ["O", 0.4134, 0.7709, 0.8737], ["Y", 0.5139, 0.8278, 0.6842]]}, "structure_after_r2scan": {"lattice_angstrom": [[10.88, 0.0, 0.0], [0.0, 10.88, 0.0], [0.0, 0.0, 31.603]], "sites_fractional": [["Si", 0.9815, 0.9702, 0.432], ["Si", 0.2782, 0.2639, 0.4344], ["Si", 0.0254, 0.5228, 0.4327], ["Si", 0.2269, 0.733, 0.4317], ["Si", 0.5207, 0.0221, 0.4385], ["Si", 0.7331, 0.2236, 0.4277], ["Si", 0.4845, 0.4743, 0.4289], ["Si", 0.774, 0.7678, 0.4272], ["Si", 0.1287, 0.3715, 0.3921], ["Si", 0.3801, 0.1221, 0.3902], ["Si", 0.1202, 0.8674, 0.3864], ["Si", 0.3752, 0.6255, 0.3907], ["Si", 0.6237, 0.3674, 0.3856], ["Si", 0.8785, 0.1169, 0.3883], ["Si", 0.622, 0.8779, 0.391], ["Si", 0.8814, 0.623, 0.3869], ["Si", 0.0013, 0.2499, 0.3464], ["Si", 0.25, 0.9984, 0.346], ["Si", 0.9994, 0.7483, 0.3422], ["Si", 0.2501, 0.4991, 0.3461], ["Si", 0.4969, 0.2451, 0.3433], ["Si", 0.7478, 0.9984, 0.3449], ["Si", 0.4998, 0.7505, 0.3463], ["Si", 0.7506, 0.4985, 0.3447], ["Si", 0.125, 0.125, 0.3012], ["Si", 0.375, 0.375, 0.3012], ["Si", 0.125, 0.625, 0.3012], ["Si", 0.375, 0.875, 0.3012], ["Si", 0.625, 0.125, 0.3012], ["Si", 0.875, 0.375, 0.3012], ["Si", 0.625, 0.625, 0.3012], ["Si", 0.875, 0.875, 0.3012], ["Si", 0.0, 0.0, 0.2582], ["Si", 0.25, 0.25, 0.2582], ["Si", 0.0, 0.5, 0.2582], ["Si", 0.25, 0.75, 0.2582], ["Si", 0.5, 0.0, 0.2582], ["Si", 0.75, 0.25, 0.2582], ["Si", 0.5, 0.5, 0.2582], ["Si", 0.75, 0.75, 0.2582], ["Si", 0.125, 0.375, 0.2152], ["Si", 0.375, 0.125, 0.2152], ["Si", 0.125, 0.875, 0.2152], ["Si", 0.375, 0.625, 0.2152], ["Si", 0.625, 0.375, 0.2152], ["Si", 0.875, 0.125, 0.2152], ["Si", 0.625, 0.875, 0.2152], ["Si", 0.875, 0.625, 0.2152], ["Si", 0.0, 0.25, 0.1721], ["Si", 0.25, 0.0, 0.1721], ["Si", 0.0, 0.75, 0.1721], ["Si", 0.25, 0.5, 0.1721], ["Si", 0.5, 0.25, 0.1721], ["Si", 0.75, 0.0, 0.1721], ["Si", 0.5, 0.75, 0.1721], ["Si", 0.75, 0.5, 0.1721], ["Si", 0.125, 0.125, 0.1291], ["Si", 0.375, 0.375, 0.1291], ["Si", 0.125, 0.625, 0.1291], ["Si", 0.375, 0.875, 0.1291], ["Si", 0.625, 0.125, 0.1291], ["Si", 0.875, 0.375, 0.1291], ["Si", 0.625, 0.625, 0.1291], ["Si", 0.875, 0.875, 0.1291], ["Si", 0.996, 0.0053, 0.0837], ["Si", 0.2462, 0.2526, 0.0846], ["Si", 0.0046, 0.4974, 0.0868], ["Si", 0.2502, 0.755, 0.0844], ["Si", 0.4972, 0.0026, 0.0872], ["Si", 0.7438, 0.2561, 0.0857], ["Si", 0.4979, 0.5043, 0.0839], ["Si", 0.7475, 0.7541, 0.0859], ["Si", 0.1273, 0.3804, 0.0385], ["Si", 0.3711, 0.1241, 0.0438], ["Si", 0.1286, 0.8864, 0.0403], ["Si", 0.383, 0.6383, 0.0389], ["Si", 0.6208, 0.3798, 0.0398], ["Si", 0.8687, 0.1379, 0.041], ["Si", 0.6248, 0.8862, 0.0429], ["Si", 0.8815, 0.6282, 0.0473], ["Si", 0.9697, 0.2834, 0.9966], ["Si", 0.2687, 0.9946, 0.9946], ["Si", 0.0228, 0.7326, 0.0043], ["Si", 0.2403, 0.5309, 0.9975], ["Si", 0.5043, 0.2314, 0.9998], ["Si", 0.7205, 0.0342, 0.9992], ["Si", 0.485, 0.7946, 0.996], ["Si", 0.7718, 0.498, 0.0033], ["O", 0.0614, 0.0938, 0.6387], ["O", 0.5913, 0.3996, 0.7465], ["Al", 0.2848, 0.2634, 0.8312], ["Y", 0.7933, 0.5934, 0.7984], ["O", 0.5105, 0.7803, 0.5603], ["O", 0.0196, 0.6218, 0.5762], ["Y", 0.2515, 0.9884, 0.6304], ["O", 0.1454, 0.1506, 0.7288], ["O", 0.7795, 0.976, 0.9565], ["O", 0.1478, 0.7791, 0.8798], ["O", 0.1002, 0.4304, 0.8983], ["O", 0.149, 0.3367, 0.6724], ["Al", 0.7244, 0.9352, 0.6097], ["Y", 0.2199, 0.2766, 0.927], ["O", 0.5714, 0.2208, 0.8317], ["O", 0.261, 0.1554, 0.8715], ["O", 0.8101, 0.2315, 0.5894], ["O", 0.25, 0.5607, 0.6391], ["Y", 0.7573, 0.4909, 0.4881], ["O", 0.4302, 0.268, 0.9564], ["Y", 0.5282, 0.1905, 0.8993], ["Y", 0.6884, 0.4093, 0.6021], ["O", 0.519, 0.1871, 0.5433], ["O", 0.6183, 0.912, 0.7946], ["Y", 0.7746, 0.3175, 0.7232], ["O", 0.2106, 0.53, 0.7397], ["Y", 0.053, 0.5005, 0.6366], ["O", 0.7226, 0.697, 0.469], ["O", 0.3405, 0.5795, 0.8162], ["O", 0.66, 0.1311, 0.7315], ["Y", 0.7704, 0.2265, 0.8302], ["O", 0.8843, 0.9078, 0.8774], ["Y", 0.229, 0.6926, 0.6942], ["Y", 0.5242, 0.1494, 0.6734], ["O", 0.0486, 0.0143, 0.4742], ["O", 0.6955, 0.978, 0.5548], ["O", 0.8384, 0.5302, 0.6268], ["O", 0.4058, 0.3525, 0.6878], ["O", 0.6346, 0.1223, 0.4503], ["Y", 0.3915, 0.6403, 0.5915], ["O", 0.7244, 0.5763, 0.9628], ["O", 0.2899, 0.494, 0.9505], ["Y", 0.2745, 0.9504, 0.8692], ["O", 0.379, 0.2598, 0.785], ["O", 0.4254, 0.0234, 0.7151], ["O", 0.8895, 0.2756, 0.7757], ["O", 0.1684, 0.7604, 0.7708], ["Al", 0.0699, 0.1994, 0.6825], ["Y", 0.2502, 0.3357, 0.736], ["O", 0.356, 0.3665, 0.8666], ["O", 0.8676, 0.392, 0.9814], ["O", 0.8359, 0.7899, 0.8], ["O", 0.9637, 0.7666, 0.9589], ["O", 0.9684, 0.4844, 0.479], ["O", 0.3141, 0.5293, 0.538], ["O", 0.6648, 0.3758, 0.5351], ["O", 0.8151, 0.039, 0.811], ["O", 0.4707, 0.0025, 0.8972], ["Al", 0.1974, 0.6075, 0.7885], ["O", 0.7881, 0.7849, 0.6004], ["O", 0.5779, 0.5924, 0.6759], ["O", 0.6106, 0.1311, 0.9827], ["O", 0.6608, 0.8298, 0.8744], ["Y", 0.4615, 0.3824, 0.5245], ["O", 0.0567, 0.5886, 0.8183], ["O", 0.462, 0.9858, 0.4841], ["O", 0.1509, 0.2992, 0.8023], ["O", 0.7639, 0.5977, 0.5475], ["Y", 0.5057, 0.0875, 0.781], ["Y", 0.3054, 0.3523, 0.6245], ["Y", 0.6806, 0.7791, 0.5316], ["O", 0.9141, 0.2474, 0.6743], ["O", 0.8706, 0.8724, 0.4456], ["Y", 0.3835, 0.5582, 0.8891], ["O", 0.3684, 0.8837, 0.9835], ["Y", 0.4696, 0.761, 0.8018], ["O", 0.8043, 0.4273, 0.8391], ["O", 0.2493, 0.2029, 0.4796], ["O", 0.1697, 0.8901, 0.6856], ["O", 0.9619, 0.1989, 0.8572], ["O", 0.1251, 0.6281, 0.9857], ["O", 0.7884, 0.2864, 0.4702], ["O", 0.4809, 0.4465, 0.594], ["O", 0.3921, 0.7703, 0.7338], ["O", 0.5651, 0.4822, 0.8822], ["O", 0.3668, 0.1499, 0.6282], ["Y", 0.5109, 0.4276, 0.8103], ["O", 0.2255, 0.0618, 0.9519], ["Y", 0.1202, 0.5064, 0.5322], ["Y", 0.2391, 0.9999, 0.495], ["O", 0.553, 0.5031, 0.4737], ["Y", 0.4791, 0.9991, 0.5628], ["Al", 0.8646, 0.6455, 0.5871], ["O", 0.3718, 0.9537, 0.8059], ["Y", 0.9007, 0.0928, 0.9111], ["O", 0.8382, 0.0107, 0.6371], ["Al", 0.8991, 0.1557, 0.6277], ["Y", 0.0159, 0.1233, 0.788], ["Y", 0.7458, 0.4537, 0.9054], ["Al", 0.5426, 0.4403, 0.6948], ["O", 0.6415, 0.3332, 0.665], ["O", 0.7339, 0.2262, 0.9018], ["O", 0.1345, 0.6195, 0.4486], ["O", 0.8225, 0.5196, 0.7347], ["Y", 0.9738, 0.8925, 0.6753], ["O", 0.7291, 0.8257, 0.696], ["O", 0.5557, 0.7785, 0.95], ["Y", 0.2432, 0.9428, 0.7511], ["O", 0.5792, 0.9763, 0.6323], ["O", 0.1308, 0.3864, 0.5854], ["Y", 0.7134, 0.1801, 0.5283], ["Y", 0.0133, 0.396, 0.8386], ["Al", 0.5219, 0.8517, 0.9002], ["Y", 0.783, 0.7749, 0.928], ["O", 0.1298, 0.9781, 0.8143], ["O", 0.2631, 0.8142, 0.4716], ["Y", 0.7862, 0.6381, 0.6842], ["O", 0.2788, 0.9753, 0.5622], ["O", 0.3818, 0.3725, 0.4477], ["Y", 0.0292, 0.8078, 0.8247], ["O", 0.0197, 0.2197, 0.9533], ["O", 0.3616, 0.7976, 0.6402], ["O", 0.601, 0.6107, 0.8007], ["O", 0.8696, 0.62, 0.8911], ["O", 0.956, 0.9812, 0.7348], ["Al", 0.7599, 0.897, 0.8357], ["Y", 0.0592, 0.6283, 0.912], ["Y", 0.7627, 0.9583, 0.7475], ["O", 0.9995, 0.6876, 0.6731], ["O", 0.4112, 0.7651, 0.8735], ["Y", 0.5146, 0.821, 0.6834]]}, "definitions": "The barrier for holes is the channel's valence edge less the insulator's, and that for electrons is the insulator's conduction edge less the channel's. By our own rule, the glass's valence edge passes over one filled level for every 20 anions, which in oxides usually puts it 0.2 to 0.7 eV under the highest, and with nitrogen can put it further. Its conduction edge passes over up to as many empty levels that are spread over fewer than ten atoms.", "run_times": ["r²SCAN and HSE06 on the channel's crystal in our DFT code (8 atoms): 26 s on 16 vCPUs (Intel Xeon).", "melt, quench and vibrations of the glass with PET-MAD, 6 runs (100 atoms): 1,628 to 1,835 s each on 4 vCPUs (AMD EPYC, Intel Xeon).", "r²SCAN relaxation of the glass in our DFT code, 6 runs (100 atoms): 88 to 340 s each on 16 vCPUs (AMD EPYC, Intel Xeon).", "levels of the glass in our DFT code, once with HSE06 and twice with dielectric-dependent PBE0, 6 runs (100 atoms): 212 to 380 s each on 16 vCPUs (AMD EPYC, Intel Xeon).", "melt and quench of the insulator on the channel with PET-MAD, 10 runs (219 atoms): 498 to 783 s each on 16 vCPUs (Intel Xeon).", "r²SCAN relaxation of the stack in our DFT code, 10 runs (219 atoms): 92 to 165 s each on 16 vCPUs (AMD EPYC, Intel Xeon)."]}